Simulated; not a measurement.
{"formula": "NaBe4SbO7", "space_group": "P6_3mc", "property": "phonon spectrum", "method": {"name": "harmonic phonons by finite displacements in r²SCAN", "program": "The DFT code for the forces and phonopy 4.13 for the interpolation, with our own scripts for the force constants and sums", "known_error": "In our tests of r²SCAN on insulators without moments, the highest optical frequency at Γ, without any longitudinal shift, was typically 1.3% from the measured one (91 crystals) and the entropy at 298 K 1.2% (62), with nine in ten within about 6 and 4%, but one soft polar mode was 30% too low."}, "notes": ["The force constants are from frozen waves at 4 distinct wavevectors, on a superlattice that is at least 10 Å across.", "The LO–TO splitting is from Born charges and ε∞ found by perturbation theory with r²SCAN.", "The optical frequencies at Γ are without the shift of the longitudinal modes.", "The sums over the modes are given whether or not the crystal survives to each temperature, and leave out anharmonicity and thermal expansion.", "An instability between the calculated wavevectors could be missed, as could a weak one to a uniform strain.", "The Debye temperature is that of a Debye spectrum with the same mean frequency, and can lie far from the usual one, which rests on the sound waves.", "The dispersion's lines are in the reciprocal axes of the conventional cell, and run from Γ up to the wave that doubles the primitive cell. A point with * is interpolated, which is least sure for the lowest branches, and can make a real mode imaginary. At ζ = 0 the longitudinal modes have their shift for that direction.", "The values leave out spin–orbit coupling.", "The remaining notes are on the crystal's structure and ground state.", "The gap in r²SCAN is typically 20 to 30% too narrow, by our tests."], "structure": {"cell": {"a": 5.434, "c": 8.86}, "sites": [["Na", "2b", "1/3", "2/3", 0], ["Be", "2a", 0, 0, 0.0646], ["Be", "6c", 0.1657, 0.8343, 0.3125], ["Sb", "2b", "1/3", "2/3", 0.6254], ["O", "2a", 0, 0, 0.2504], ["O", "6c", 0.1614, 0.8386, 0.4972], ["O", "6c", 0.4954, 0.5046, 0.2544]], "relaxed_in": "r²SCAN", "starting_structure": "a measured one from the Crystallography Open Database"}, "values": {"has_imaginary_modes": false, "highest_frequency_cm-1": 1005, "optical_frequencies_at_gamma_cm-1": [110, 110, 133, 133, 135, 135, 137, 139, 145, 170, 170, 192, 208, 208, 230, 294, 294, 311, 311, 333, 346, 346, 370, 394, 394, 404, 414, 421, 421, 424, 433, 467, 467, 534, 575, 575, 593, 593, 616, 616, 636, 636, 644, 664, 664, 678, 678, 679, 681, 700, 700, 711, 712, 712, 715, 729, 729, 735, 735, 745, 749, 749, 770, 775, 775, 777, 782, 782, 797, 809, 809, 835, 912, 946, 987], "highest_longitudinal_frequency_at_gamma_cm-1": 1005, "frequencies_at_zone_boundary_cm-1": {"A": [84, 84, 84, 84, 135, 135, 135, 135, 147, 147, 167, 167, 174, 174, 186, 186, 186, 186, 299, 299, 299, 299, 347, 347, 372, 372, 372, 372, 409, 409, 439, 439, 446, 446, 446, 446, 577, 577, 577, 577, 591, 591, 636, 636, 636, 636, 680, 680, 682, 682, 682, 682, 695, 695, 695, 695, 729, 729, 730, 730, 730, 730, 757, 757, 757, 757, 757, 757, 802, 802, 802, 802, 830, 830, 924, 924, 996, 996], "M": [115, 122, 127, 130, 131, 136, 140, 144, 167, 171, 172, 197, 209, 221, 247, 254, 259, 268, 302, 307, 309, 315, 350, 350, 354, 354, 374, 404, 404, 440, 450, 457, 488, 490, 495, 502, 523, 539, 542, 553, 562, 593, 616, 619, 621, 635, 660, 672, 672, 674, 683, 693, 699, 704, 705, 706, 709, 721, 723, 726, 726, 729, 730, 742, 743, 746, 753, 760, 797, 799, 810, 813, 853, 853, 933, 957, 962, 991], "L": [123, 123, 123, 123, 141, 141, 147, 147, 154, 154, 175, 175, 221, 221, 251, 251, 269, 269, 302, 302, 313, 313, 352, 352, 356, 356, 378, 378, 428, 428, 448, 448, 486, 486, 505, 505, 532, 532, 572, 572, 574, 574, 596, 596, 622, 622, 672, 672, 673, 673, 691, 691, 697, 697, 709, 709, 710, 710, 723, 723, 725, 725, 737, 737, 742, 742, 772, 772, 804, 804, 814, 814, 839, 839, 949, 949, 977, 977]}, "dispersion_cm-1": {"(ζ, 0, 0)": {"ζ = 0": [0, 0, 0, 110, 110, 133, 133, 135, 137, 139, 145, 158, 170, 171, 192, 208, 208, 230, 294, 311, 311, 313, 333, 346, 346, 370, 394, 403, 412, 414, 421, 421, 424, 433, 467, 468, 534, 575, 577, 593, 593, 616, 616, 636, 638, 644, 664, 665, 678, 678, 679, 681, 700, 700, 711, 712, 712, 715, 729, 735, 735, 745, 748, 749, 770, 775, 775, 777, 782, 782, 794, 797, 809, 835, 912, 946, 987, 1005], "ζ = 1/4*": [85, 87, 122, 129, 133, 136, 139, 140, 147, 149, 159, 179, 183, 206, 207, 210, 236, 248, 300, 308, 314, 323, 344, 344, 349, 384, 389, 396, 413, 419, 422, 429, 442, 446, 474, 495, 520, 559, 565, 594, 595, 609, 617, 626, 628, 639, 665, 670, 677, 678, 683, 689, 693, 701, 704, 712, 716, 717, 720, 721, 730, 734, 736, 740, 744, 758, 760, 774, 792, 792, 814, 815, 833, 845, 926, 944, 976, 998], "ζ = 1/2": [115, 122, 127, 130, 131, 136, 140, 144, 167, 171, 172, 197, 209, 221, 247, 254, 259, 268, 302, 307, 309, 315, 350, 350, 354, 354, 374, 404, 404, 440, 450, 457, 488, 490, 495, 502, 523, 539, 542, 553, 562, 593, 616, 619, 621, 635, 660, 672, 672, 674, 683, 693, 699, 704, 705, 706, 709, 721, 723, 726, 726, 729, 730, 742, 743, 746, 753, 760, 797, 799, 810, 813, 853, 853, 933, 957, 962, 991]}, "(ζ, ζ, 0)": {"ζ = 0": [0, 0, 0, 110, 110, 133, 133, 135, 137, 139, 145, 158, 170, 171, 192, 208, 208, 230, 294, 311, 311, 313, 333, 346, 346, 370, 394, 403, 412, 414, 421, 421, 424, 433, 467, 468, 534, 575, 577, 593, 593, 616, 616, 636, 638, 644, 664, 665, 678, 678, 679, 681, 700, 700, 711, 712, 712, 715, 729, 735, 735, 745, 748, 749, 770, 775, 775, 777, 782, 782, 794, 797, 809, 835, 912, 946, 987, 1005], "ζ = 1/3*": [114, 128, 128, 129, 137, 137, 137, 173, 173, 193, 194, 194, 198, 231, 261, 261, 265, 265, 292, 301, 301, 325, 329, 366, 366, 389, 389, 401, 410, 410, 438, 438, 478, 479, 505, 505, 520, 545, 545, 565, 565, 603, 603, 613, 637, 643, 643, 661, 680, 680, 691, 691, 694, 702, 702, 712, 714, 714, 725, 728, 732, 732, 734, 734, 736, 745, 745, 748, 761, 820, 820, 844, 855, 855, 942, 955, 955, 972], "ζ = 1/2": [115, 122, 127, 130, 131, 136, 140, 144, 167, 171, 172, 197, 209, 221, 247, 254, 259, 268, 302, 307, 309, 315, 350, 350, 354, 354, 374, 404, 404, 440, 450, 457, 488, 490, 495, 502, 523, 539, 542, 553, 562, 593, 616, 619, 621, 635, 660, 672, 672, 674, 683, 693, 699, 704, 705, 706, 709, 721, 723, 726, 726, 729, 730, 742, 743, 746, 753, 760, 797, 799, 810, 813, 853, 853, 933, 957, 962, 991]}, "(0, 0, ζ)": {"ζ = 0": [0, 0, 0, 110, 110, 133, 133, 135, 135, 139, 145, 160, 170, 170, 192, 208, 208, 230, 294, 294, 311, 311, 346, 346, 361, 370, 394, 394, 403, 414, 421, 421, 430, 433, 467, 467, 534, 575, 575, 593, 593, 616, 616, 636, 636, 645, 664, 664, 678, 678, 679, 681, 700, 700, 712, 712, 715, 729, 729, 730, 735, 735, 749, 749, 768, 775, 775, 777, 782, 782, 791, 809, 809, 835, 912, 946, 987, 1001], "ζ = 1/4*": [47, 47, 88, 104, 104, 134, 134, 135, 135, 147, 147, 160, 175, 175, 185, 200, 200, 218, 295, 295, 307, 307, 354, 354, 355, 355, 388, 388, 405, 413, 429, 429, 433, 439, 461, 461, 552, 574, 574, 586, 586, 624, 624, 628, 640, 640, 669, 669, 679, 680, 680, 681, 697, 697, 707, 707, 719, 729, 729, 733, 733, 736, 751, 751, 753, 765, 765, 771, 793, 793, 808, 808, 811, 836, 914, 938, 991, 1000], "ζ = 1/2": [84, 84, 84, 84, 135, 135, 135, 135, 147, 147, 167, 167, 174, 174, 186, 186, 186, 186, 299, 299, 299, 299, 347, 347, 372, 372, 372, 372, 409, 409, 439, 439, 446, 446, 446, 446, 577, 577, 577, 577, 591, 591, 636, 636, 636, 636, 680, 680, 682, 682, 682, 682, 695, 695, 695, 695, 729, 729, 730, 730, 730, 730, 757, 757, 757, 757, 757, 757, 802, 802, 802, 802, 830, 830, 924, 924, 996, 996]}}, "density_of_states": {"bin_width_cm-1": 100, "percent_of_modes": [1, 16, 8, 12, 10, 8, 15, 20, 6, 5, 0]}, "mean_frequency_cm-1": 519, "mean_frequency_by_element_cm-1": {"Na": 142, "Be": 681, "Sb": 256, "O": 518}, "debye_temperature_of_the_mean_frequency_K": 995, "widest_gap_cm-1": 47, "branch_groups": [{"branches": 18, "range_cm-1": [0, 279], "kinetic_energy_percent": {"O": 40, "Na": 33, "Sb": 23}}, {"branches": 56, "range_cm-1": [288, 865], "kinetic_energy_percent": {"O": 60, "Be": 37}}, {"branches": 4, "range_cm-1": [912, 1005], "kinetic_energy_percent": {"Be": 66, "O": 34}}], "zero_point_energy_meV_per_atom": 96.5, "vibrational_free_energy_meV_per_atom": {"50 K": 96, "100 K": 96, "200 K": 91, "298 K": 81, "600 K": 21, "1000 K": -110}, "vibrational_entropy_J_per_K_mol_atoms": {"50 K": 0.4, "100 K": 2.3, "200 K": 7.2, "298 K": 12.3, "600 K": 25.4, "1000 K": 37.0}, "isochoric_heat_capacity_J_per_K_mol_atoms": {"50 K": 1.3, "100 K": 4.4, "200 K": 10.4, "298 K": 15.1, "600 K": 21.5, "1000 K": 23.6}, "isochoric_specific_heat_at_298_K_J_per_g_K": 0.672, "mean_on_site_force_constant_N_per_m": {"Na": 32, "Be": 264, "Sb": 661, "O": 296}, "rms_displacement_along_one_axis_at_298_K_Å": {"Na": 0.133, "Be": 0.066, "Sb": 0.047, "O": 0.07}, "rms_displacement_along_one_axis_at_0_K_Å": {"Na": 0.073, "Be": 0.056, "Sb": 0.027, "O": 0.052}, "rms_displacement_by_axis_at_298_K_Å": {"Na": {"c": 0.132, "perpendicular to c": 0.133}, "Be": {"c": 0.067, "perpendicular to c": 0.066}, "Sb": {"c": 0.047, "perpendicular to c": 0.046}, "O": {"c": 0.07, "perpendicular to c": 0.07}}}, "ground_state": {"method": "r²SCAN", "program": "dft", "energy_above_hull_meV_per_atom": 0, "magnetic_order": "none"}, "notes_on_the_results": {"notes": ["The zone's boundary is listed only where a wave doubles the cell. The softest mode there has 42% of its kinetic energy on Sb, 35% on O and 14% on Na, and moves the atoms mostly perpendicular to c. Na moves furthest."]}, "run_times": {"this_property": ["r²SCAN single point (26 atoms, 144 k-points): 28 s on 4 vCPUs (AMD EPYC).", "r²SCAN single point, 76 runs: from 11 s (26 atoms, 144 k-points) to 47 s (52 atoms, 72 k-points) on 16 vCPUs (AMD EPYC), summing to 35 min.", "r²SCAN DFPT permittivity and Born charges with their ground state (26 atoms, 75 k-points, further k-points of its own for the field's response): 12 s on 16 vCPUs (AMD EPYC).", "phonopy, phonon spectrum and thermal properties from given force constants (26 atoms): 6 s on 4 vCPUs (AMD EPYC).", "phonopy, phonon density of states from given force constants (26 atoms): 4 s on 4 vCPUs (AMD EPYC).", "phonopy, phonon dispersion from given force constants (26 atoms): 2 s on 4 vCPUs (AMD EPYC).", "Together these used 9.5 vCPU-hours."]}}